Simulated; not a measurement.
{"formula": "SrMg2Au2Ga2", "space_group": "R-3m", "property": "optical response and colour of a metal", "method": {"name": "r²SCAN", "program": "dft", "known_error": "In our tests on 21 metals, its reflectance near 633 nm missed the measured one by 4 percentage points in the median, but by 19 to 28 in copper, TiN and AuAl₂, and in an earlier test by 38 in VN."}, "notes": ["The spectrum is that of independent particles, without local fields or spin–orbit coupling. The free electrons' damping isn't calculated, but taken as 0.1 eV. The transitions between bands are smeared by 0.1 eV, and their lifetimes, which would smooth peaks and dips, are left out.", "A reflectance is a flat surface's at normal incidence, and the colour is that of its mirror reflection in daylight. They and ε are means over polarisations. The film is free-standing and has that mean ε, and the sunlight is AM1.5G. The sphere is far smaller than the wavelength, and a value for a range is a mean over photon energy. The dip is the lowest clear local minimum from 390 to 750 nm, and its place is only rough.", "r²SCAN puts the filled d bands of Au too high, so any transitions from them begin too low, in a true metal by some tenths of an eV.", "The lowest plasmon is taken as the first energy at which ε₁ rises through zero with an ε₂ under 2, or under 5 if that zero is sharp. The strongest peak of energy loss can lie far higher. Over 8 eV ε₁ often grazes zero, so the plasmon can be many eV wide, and another zero could have counted. Its energy hasn't been tested against measurement."], "structure": {"cell": {"a": 4.472, "c": 26.529}, "sites": [["Sr", "3a", 0, 0, 0], ["Mg", "6c", 0, 0, 0.1348], ["Au", "6c", 0, 0, 0.241], ["Ga", "6c", 0, 0, 0.4166]], "relaxed_in": "r²SCAN", "starting_structure": "a calculated one from the Alexandria database"}, "values": {"unscreened_plasma_energy_of_free_electrons_eV": 5.35, "least_unscreened_plasma_energy_over_polarisations_eV": 3.98, "polarisation_of_plasmon_and_onset": "across c", "lowest_plasmon_eV": 11.52, "interband_onset_eV": null, "reflectance_percent": {"450 nm": 43, "550 nm": 44, "633 nm": 56, "650 nm": 58}, "permittivity_at_633_nm": {"ε1": -4.7, "ε2": 8.2}, "dip_in_reflectance": {"wavelength_nm": 520, "reflectance_percent": 42}, "interband_ε2": {"0.5 eV": 52, "0.75 eV": 36, "1 eV": 27, "1.25 eV": 18, "1.5 eV": 11, "2 eV": 7.9, "3 eV": 10, "5 eV": 5.8}, "plasmonic_quality_−ε1/ε2_at_633_nm": 0.58, "colour_CIELAB": {"L*": 74, "a*": 8, "b*": 5, "C*": 9}, "sunlight_absorbed_by_an_opaque_piece_percent": 38, "daylight_through_a_10_nm_film_percent": 44, "width_of_hyperbolic_range_eV": 0.0, "absorption_of_a_small_sphere_in_water_um2_per_um3": {"400 to 700 nm": 25, "700 to 1350 nm": 7.1}, "mean_interband_ε2_from_800_to_2500_nm": 27}, "ground_state": {"method": "r²SCAN", "program": "dft", "energy_above_hull_meV_per_atom": 29, "magnetic_order": "none"}, "notes_on_the_results": {"notes": ["The free electrons' plasma energy is 5.35 eV (5.9 across c and 4.0 along c). The plasmon is given for light polarised across c, where the crystal conducts best. With the transitions between bands, the lowest plasmon lies at 11.52 eV, where that polarisation's ε₁ rises through zero and ε₂, with the free electrons' part, is 0.99.", "Up to 8 eV, the mean ε₂ of the transitions between bands has a local peak of 10 at 2.9 eV. For light polarised across c, the ε₂ of the transitions between bands is already over 1 at 0.3 eV, the lowest energy that is looked at, so no onset is given. A clear window, in which it stays under 1 just above the plasmon, is looked for only where the plasmon lies under 5 eV.", "At 633 nm, by axis, ε is −8.2 + 7.9i across c and 2.3 + 8.7i along c. Depending on the polarisation, it reflects 66% across c and 36% along c, a contrast of 31 points by the unrounded values.", "The absorption of a small sphere of it in water has no strong, clear peak between 0.5 and 5 eV, but rises to 91 μm² per μm³ by 5 eV. The sphere's plasmon needs ε₁ near −3.5 and a small ε₂.", "From 2.90 eV to 5.04 eV, ε₁ is negative for one polarisation and positive for another, and that is the widest of several such stretches. But to count as hyperbolic it has to be larger in size than ε₂ in both, and no such range is 0.05 eV wide. Within that stretch it comes nearest at 3.48 eV, where ε is −4.4 + 9.6i across c and 2.9 + 6.2i along c."]}, "run_times": {"this_property": ["r²SCAN single point with independent-particle optics (7 atoms, 400 k-points, 97 bands, k·p interpolation between the k-points): 59 s on 4 vCPUs (AMD EPYC)."]}}